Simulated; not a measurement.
{"formula": "C4H8N2O3", "space_group": "P2_1/c", "property": "spin–orbit splittings at the band edges", "method": {"name": "r²SCAN with spin–orbit coupling", "program": "dft", "known_error": "In our tests on 11 semiconductors with no atom heavier than tellurium, r²SCAN's split-off energies were typically 5% under the measured ones (in Carrier and Wei, arXiv:cond-mat/0403409), while its gaps are usually too narrow, and its spin splittings have had only one test against measurement (Sakano et al., arXiv:1205.3005)."}, "notes": ["The bands, and so the gap, were made self-consistent with spin–orbit coupling, with no atom moved.", "The crystal has an inversion, which with time reversal keeps every level twofold, so no band's spins are split.", "Coordinates of k are in the reciprocal axes of the conventional cell.", "The remaining notes are on the crystal's structure and ground state.", "In a crystal of molecules, the gap in r²SCAN+rVV10 was typically 35 to 45% narrower than by G₀W₀ in our tests."], "caution": "The crystal's structure or ground state is in some doubt; see the notes after the results.", "values": {"r²SCAN_gap_without_the_coupling_eV": 4.84, "r²SCAN_gap_with_the_coupling_eV": 4.84, "valence_top_at": "zone-boundary point k = (0.5, 0, 0)", "conduction_bottom_at": "Γ", "valence_spin_splitting_meV": 0, "valence_spin_splitting_coefficient_α_eV_Å": 0, "conduction_spin_splitting_meV": 0, "conduction_spin_splitting_coefficient_α_eV_Å": 0}, "structure": {"cell": {"a": 7.758, "b": 9.462, "c": 7.675, "beta": 104.43}, "sites": [["C", "4e", 0.0144, 0.1692, 0.2617], ["C", "4e", 0.1561, 0.092, 0.4003], ["C", "4e", 0.2639, 0.6576, 0.4652], ["C", "4e", 0.3621, 0.5556, 0.609], ["H", "4e", 0.1101, 0.016, 0.8351], ["H", "4e", 0.1188, 0.097, 0.5284], ["H", "4e", 0.1697, 0.5179, 0.8639], ["H", "4e", 0.2146, 0.7455, 0.5313], ["H", "4e", 0.3124, 0.227, 0.9417], ["H", "4e", 0.3721, 0.1493, 0.3073], ["H", "4e", 0.3596, 0.7012, 0.3958], ["H", "4e", 0.4173, 0.1293, 0.5376], ["O", "4e", 0.0203, 0.2002, 0.7502], ["O", "4e", 0.3277, 0.0743, 0.0885], ["O", "4e", 0.4715, 0.6105, 0.7397], ["N", "4e", 0.1172, 0.5916, 0.337], ["N", "4e", 0.3276, 0.1659, 0.4228]], "relaxed_in": "r²SCAN+rVV10", "starting_structure": "a measured one from the Crystallography Open Database"}, "ground_state": {"method": "r²SCAN+rVV10", "program": "dft", "energy_above_hull_meV_per_atom": 118, "magnetic_order": "none"}, "notes_on_the_results": {"notes": ["Without the coupling, neither edge is a threefold level that lies clear of the other bands, so no split-off energy is given.", "The remaining notes are on the crystal's structure and ground state.", "Its volume ends 6% smaller than in the measured structure from which it began. The calculation leaves out thermal and zero-point expansion.", "Another structure of this formula, a measured one (COD 2215317) in space group P2_1, made of separate C₄H₈O₃N₂ molecules whose atoms are bonded differently, lies 24 meV per atom below the crystal."]}, "run_times": {"this_property": ["r²SCAN single point, 2 runs (68 atoms): 10 s (16 k-points) and 31 s (72 k-points) on 16 vCPUs (Intel Xeon).", "r²SCAN single point with band energies, 3 runs (68 atoms, 16 k-points): from 24 s (bands at 21 k-points) to 47 s (bands at 65 k-points) on 16 vCPUs, summing to 1.8 min.", "r²SCAN+SOC single point with band energies (68 atoms, 16 k-points, with a search for the band edges): 42 min on 16 vCPUs (AMD EPYC).", "Together these used 12 vCPU-hours."]}}